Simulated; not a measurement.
{"formula": "CaMg30MnO32", "space_group": "P4/mmm", "property": "band gap", "method": {"name": "HSE06, without phonons or spin–orbit coupling", "program": "dft"}, "notes": ["Whether the gap is direct is left open, since the calculated cell is nearly 32 copies of a smaller one, whose bands it folds together.", "Excitations within a partly filled d shell can absorb light far below this gap.", "The remaining notes are on the crystal's structure and ground state.", "r²SCAN+U can choose the wrong magnetic order, or give one to a crystal that really has none."], "caution": "The crystal's structure or ground state is in some doubt; see the notes after the results.", "values": {"band_gap_eV": 4.36, "gap_type": null, "least_direct_gap_eV": null, "sizes_of_the_largest_moments_within_atomic_spheres_μB": {"Mn": 4.21}}, "structure": {"cell": {"a": 8.474, "c": 8.474}, "sites": [["Ca", "1a", 0, 0, 0], ["Mg", "1b", 0, 0, 0.5], ["Mg", "1d", 0.5, 0.5, 0.5], ["Mg", "2e", 0, 0.5, 0.5], ["Mg", "2f", 0, 0.5, 0], ["Mg", "4j", 0.2521, 0.2521, 0], ["Mg", "4k", 0.2503, 0.2503, 0.5], ["Mg", "8s", 0.253, 0, 0.2531], ["Mg", "8t", 0.2493, 0.5, 0.2514], ["Mn", "1c", 0.5, 0.5, 0], ["O", "2g", 0, 0, 0.2627], ["O", "2h", 0.5, 0.5, 0.2571], ["O", "4i", 0, 0.5, 0.2531], ["O", "4l", 0.262, 0, 0], ["O", "4m", 0.2519, 0, 0.5], ["O", "4n", 0.2454, 0.5, 0], ["O", "4o", 0.2497, 0.5, 0.5], ["O", "8r", 0.2501, 0.2501, 0.2498]], "relaxed_in": "r²SCAN+U (U = 1.7 eV on Mn)", "starting_structure": "a calculated one from the Materials Project"}, "ground_state": {"method": "r²SCAN+U", "program": "dft", "energy_above_hull_meV_per_atom": 20, "band_gap_eV": 3.55, "magnetic_order": "ferromagnetic", "kind_of_order_is_decided_in_this_method": false}, "notes_on_the_results": {"notes": ["The remaining notes are on the crystal's structure and ground state.", "The magnetic order is undecided, since the lowest states are too close to rank with confidence. The spins lie 8.5 Å or more apart and hardly couple, so they would be paramagnetic at all but the lowest temperatures.", "The gap depends on the order: in r²SCAN+U and on the same k-points, another state, with opposed spins and no net moment, has a gap that is 0.06 eV wider."], "on_the_method": {"known_error": "We have no test on such salts of divalent manganese, and in our tests on ten ionic halides without moments, to which it gave 4 to 6 eV, HSE06 was 1.1 to 2.6 eV narrower than the measured band gap."}}, "run_times": {"this_property": ["HSE06 single point with band energies (64 atoms, 8 k-points, bands at 3 k-points, spin-polarised): 1.8 min on 32 vCPUs (Intel Xeon)."]}}